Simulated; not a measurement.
{"formula": "NiCO3", "space_group": "R-3c", "property": "effective masses", "method": {"name": "r²SCAN+U without spin–orbit coupling or phonons, as the bare bands' conductivity masses, averaged over each edge's carriers at 300 K", "program": "The DFT code and BoltzTraP2 26.3.1"}, "notes": ["A carrier's mass is the harmonic mean over directions.", "The distance to the next band is the least at one k-point, among the states within 0.1 eV of the edge.", "The moments are held in their order, which a real crystal may have lost at 300 K. Another order, even of nearly the same energy, can halve or double a heavy mass.", "These masses can depend strongly on the U, and with the same U two codes differed by a quarter in one of our tests. Real carriers in such a crystal may hop as small polarons, which are left out.", "Coordinates of k are in the reciprocal axes of the conventional cell.", "The remaining notes are on the crystal's structure and ground state.", "In our tests on oxides of divalent Mn or Ni, the gap in r²SCAN with a U was mostly too narrow, by up to 1.8 eV.", "r²SCAN+U can choose the wrong magnetic order, or give one to a crystal that really has none."], "caution": "Some of these results are doubtful; see the notes after them.", "values": {"electron_mass_mₑ": 5.5, "electron_masses_by_direction_mₑ": {"in the ab plane": 4.5, "along c": 10}, "electron_density_of_states_mass_mₑ": 16, "effective_density_of_conduction_states_at_300_K_per_cm3": 1.5e+21, "conduction_bottom_at": "near k = (0.02, 0.38, 0.44)", "distance_to_the_next_conduction_band_of_its_spin_eV": 0.12, "hole_mass_mₑ": 3.8, "hole_masses_by_direction_mₑ": {"in the ab plane": 2.7, "along c": 15}, "hole_density_of_states_mass_mₑ": 9.8, "effective_density_of_valence_states_at_300_K_per_cm3": 7.7e+20, "valence_top_at": "zone-boundary point k = (0.5, 0, 0.5)", "distance_to_the_next_valence_band_of_its_spin_eV": 0.15}, "structure": {"cell": {"a": 4.608, "c": 14.694}, "sites": [["Ni", "6b", 0, 0, 0], ["C", "6a", 0, 0, 0.25], ["O", "18e", 0.2787, 0, 0.25]], "relaxed_in": "r²SCAN+U (U = 2.4 eV on Ni)", "starting_structure": "a measured one from the Crystallography Open Database"}, "ground_state": {"method": "r²SCAN+U", "program": "dft", "energy_above_hull_meV_per_atom": 0, "magnetic_order": "antiferromagnetic"}, "notes_on_the_results": {"notes": ["The remaining notes are on the crystal's structure and ground state.", "In rougher runs, whose k-points may differ, another magnetic order has nearly the lowest one's energy, and a gap in r²SCAN+U that is about 0.4 eV narrower."], "on_the_method": {"known_error": "We have no test on magnets or on bands as narrow as its electrons' and holes', whose masses depend strongly on the functional and the U, and whose real carriers often hop as small polarons."}}, "run_times": {"this_property": ["r²SCAN+U single point with band energies, 5 runs (10 atoms, 448 k-points, spin-polarised): from 10 s (bands at 320 k-points) to 25 s (bands at 266 k-points) on 16 vCPUs, summing to 73 s.", "r²SCAN+U single point with band energies (10 atoms, 448 k-points, bands at 1 k-point, spin-polarised): 31 s on 4 vCPUs (Intel Xeon).", "BoltzTraP2, band interpolation and Boltzmann transport (10 atoms, 8 bands, 646 irreducible k-points): 16 s on 4 vCPUs (AMD EPYC).", "Together these used 23 vCPU-minutes."]}}